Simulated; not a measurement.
{"series": "Ions by the loss of X from FeCp(CO)X, in the gas", "what_changes": "the ligand X", "about": "These values are gathered from the members' own records, and the series may have further members that aren't given here. A pair of members is compared in the methods that have both. The methods disagree on it if two put it in opposite orders, each by more than any stated margin, and it's otherwise too close to tell if one is within that margin. Signs are counted likewise. A percentage is null where the mean size is within the margin. Agreement between methods doesn't show that they're right.", "quantities": [{"quantity": "the threshold at 0 K of dissociative attachment, with the electron on what is lost, in eV", "methods_and_checks": ["A threshold is the least energy that an electron has to bring for the parts at rest, with no barrier or resonance calculated, and a negative one means that the step gives out energy. Single points in PySCF, in a triple-zeta basis with diffuse functions (quadruple zeta for CCSD(T)), on ωB97X-D3(BJ) structures, with a shared spin–orbit shift and, unless the value is vertical, zero-point energy. A member may never have been made. Each ion has the lowest form that any start reached. Other isomers weren't searched for, and may lie lower. Thresholds of attachment aren't checked against measurements."], "members": [{"member": "e⁻ + FeCpH(CO) → FeCp(CO) + H⁻ (X = H)", "note": "In the reference determinant of B2GP-PLYP-D3(BJ), FeCp(CO) is a mixture of spins (⟨S²⟩ is 4.20, against 3.75 for a pure quartet), which makes B2GP-PLYP-D3(BJ) less sure.", "ωB97M-V": 1.53, "PBE0-D3(BJ)": 1.51, "r²SCAN-D4": 1.71, "B2GP-PLYP-D3(BJ)": 2.11, "CCSD(T)": 1.65}, {"member": "e⁻ + FeCpMe(CO) → FeCp(CO) + CH3⁻ (X = Me)", "note": "In the reference determinant of B2GP-PLYP-D3(BJ), FeCp(CO) is a mixture of spins (⟨S²⟩ is 4.20, against 3.75 for a pure quartet), which makes B2GP-PLYP-D3(BJ) less sure.", "ωB97M-V": 1.83, "PBE0-D3(BJ)": 1.8, "r²SCAN-D4": 2.0, "B2GP-PLYP-D3(BJ)": 2.26}, {"member": "e⁻ + FeCpEt(CO) → FeCp(CO) + C2H5⁻ (X = Et)", "note": "FeCpEt(CO) has 1 further Fe–C contact at a bonding distance (2.14 Å) and 1 further Fe–H contact at a bonding distance (1.66 Å). The methods disagree on the spin of FeCpEt(CO): the triplet is lower in PBE0-D3(BJ), by up to 0.03 eV. The relaxed FeCpEt(CO) is taken as the singlet in every method. In the reference determinant of B2GP-PLYP-D3(BJ), FeCp(CO) is a mixture of spins (⟨S²⟩ is 4.20, against 3.75 for a pure quartet), which makes B2GP-PLYP-D3(BJ) less sure.", "ωB97M-V": 1.94, "PBE0-D3(BJ)": 1.83, "r²SCAN-D4": 2.37, "B2GP-PLYP-D3(BJ)": 2.93}, {"member": "e⁻ + FeCp(SiH3)(CO) → FeCp(CO) + SiH3⁻ (X = SiH3, silyl)", "note": "In the reference determinant of B2GP-PLYP-D3(BJ), FeCp(SiH3)(CO) is a mixture of spins (⟨S²⟩ is 2.20, against 2.00 for a pure triplet), which makes B2GP-PLYP-D3(BJ) less sure. In the reference determinant of B2GP-PLYP-D3(BJ), FeCp(CO) is a mixture of spins (⟨S²⟩ is 4.20, against 3.75 for a pure quartet), which makes B2GP-PLYP-D3(BJ) less sure.", "ωB97M-V": 0.58, "PBE0-D3(BJ)": 0.58, "r²SCAN-D4": 0.84, "B2GP-PLYP-D3(BJ)": 1.37}, {"member": "e⁻ + FeCpCl(CO) → FeCp(CO) + Cl⁻ (X = Cl)", "note": "The quintet of FeCpCl(CO) lies too close to its triplet to be sure of its spin. In the reference determinant of B2GP-PLYP-D3(BJ), FeCp(CO) is a mixture of spins (⟨S²⟩ is 4.20, against 3.75 for a pure quartet), which makes B2GP-PLYP-D3(BJ) less sure.", "ωB97M-V": -0.14, "PBE0-D3(BJ)": -0.26, "r²SCAN-D4": -0.09, "B2GP-PLYP-D3(BJ)": 0.03}], "agreement": {"margin": 0.05, "all methods": {"on_each_member's_sign": {"agree": 4, "disagree": 0, "too_close_to_tell": 1}, "on_each_pair's_order": {"agree": 9, "disagree": 0, "too_close_to_tell": 1}}, "PBE0-D3(BJ) against ωB97M-V": {"on_each_member's_sign": {"agree": 5, "disagree": 0}, "on_each_pair's_order": {"agree": 9, "disagree": 0, "too_close_to_tell": 1}, "mean_difference": -0.056, "mean_absolute_difference_as_percent_of_the_mean_size": 4.7, "mean_absolute_difference_in_changes_between_members_as_percent_of_their_mean_size": 6.1}, "r²SCAN-D4 against ωB97M-V": {"on_each_member's_sign": {"agree": 5, "disagree": 0}, "on_each_pair's_order": {"agree": 10, "disagree": 0}, "mean_difference": 0.218, "mean_absolute_difference_as_percent_of_the_mean_size": 18.1, "mean_absolute_difference_in_changes_between_members_as_percent_of_their_mean_size": 15.7}, "B2GP-PLYP-D3(BJ) against ωB97M-V": {"on_each_member's_sign": {"agree": 4, "disagree": 0, "too_close_to_tell": 1}, "on_each_pair's_order": {"agree": 10, "disagree": 0}, "mean_difference": 0.592, "mean_absolute_difference_as_percent_of_the_mean_size": 49.2, "mean_absolute_difference_in_changes_between_members_as_percent_of_their_mean_size": 37.0}}}, {"quantity": "the threshold at 0 K of dissociative ionisation, in eV", "methods_and_checks": ["A threshold is the least energy that an electron has to bring for the parts at rest, with no barrier or resonance calculated, and a negative one means that the step gives out energy. Single points in PySCF, in a triple-zeta basis with diffuse functions (quadruple zeta for CCSD(T)), on ωB97X-D3(BJ) structures, with a shared spin–orbit shift and, unless the value is vertical, zero-point energy. A member may never have been made. Each ion has the lowest form that any start reached. Other isomers weren't searched for, and may lie lower. The check that follows covers only the members that are marked as within it. On 16 measured thresholds of dissociative ionisation (of halomethanes, three hydrides and three carbonyls), ωB97M-V is off by a mean of 0.25 eV (2.1%), which passes the limit of 3% that was set beforehand, as do its trends."], "members": [{"member": "e⁻ + FeCpH(CO) → FeCp(CO)⁺ + H + 2 e⁻ (X = H)", "note": "The methods disagree on the spin of FeCp(CO)⁺: the triplet is lower in r²SCAN-D4, by up to 0.03 eV. The relaxed FeCp(CO)⁺ is taken as the quintet in every method. CCSD(T) is unsure, since its triples move it by 0.78 eV for this value.", "ωB97M-V": 9.23, "PBE0-D3(BJ)": 9.16, "r²SCAN-D4": 9.8, "B2GP-PLYP-D3(BJ)": 9.46, "CCSD(T)": 9.46}, {"member": "e⁻ + FeCpMe(CO) → FeCp(CO)⁺ + CH3 + 2 e⁻ (X = Me)", "note": "The methods disagree on the spin of FeCp(CO)⁺: the triplet is lower in r²SCAN-D4, by up to 0.03 eV. The relaxed FeCp(CO)⁺ is taken as the quintet in every method.", "ωB97M-V": 8.83, "PBE0-D3(BJ)": 8.79, "r²SCAN-D4": 9.28, "B2GP-PLYP-D3(BJ)": 9.06}, {"member": "e⁻ + FeCpEt(CO) → FeCp(CO)⁺ + C2H5 + 2 e⁻ (X = Et)", "note": "FeCpEt(CO) has 1 further Fe–C contact at a bonding distance (2.14 Å) and 1 further Fe–H contact at a bonding distance (1.66 Å). The methods disagree on the spin of FeCpEt(CO): the triplet is lower in PBE0-D3(BJ), by up to 0.03 eV. The relaxed FeCpEt(CO) is taken as the singlet in every method. The methods disagree on the spin of FeCp(CO)⁺: the triplet is lower in r²SCAN-D4, by up to 0.03 eV. The relaxed FeCp(CO)⁺ is taken as the quintet in every method.", "ωB97M-V": 8.63, "PBE0-D3(BJ)": 8.51, "r²SCAN-D4": 9.35, "B2GP-PLYP-D3(BJ)": 9.43}, {"member": "e⁻ + FeCp(SiH3)(CO) → FeCp(CO)⁺ + SiH3 + 2 e⁻ (X = SiH3, silyl)", "note": "The methods disagree on the spin of FeCp(CO)⁺: the triplet is lower in r²SCAN-D4, by up to 0.03 eV. The relaxed FeCp(CO)⁺ is taken as the quintet in every method. In the reference determinant of B2GP-PLYP-D3(BJ), FeCp(SiH3)(CO) is a mixture of spins (⟨S²⟩ is 2.20, against 2.00 for a pure triplet), which makes B2GP-PLYP-D3(BJ) less sure.", "ωB97M-V": 8.97, "PBE0-D3(BJ)": 8.96, "r²SCAN-D4": 9.52, "B2GP-PLYP-D3(BJ)": 9.46}, {"member": "e⁻ + FeCpCl(CO) → FeCp(CO)⁺ + Cl + 2 e⁻ (X = Cl)", "note": "The methods disagree on the spin of FeCp(CO)⁺: the triplet is lower in r²SCAN-D4, by up to 0.03 eV. The relaxed FeCp(CO)⁺ is taken as the quintet in every method. The quintet of FeCpCl(CO) lies too close to its triplet to be sure of its spin.", "ωB97M-V": 10.39, "PBE0-D3(BJ)": 10.32, "r²SCAN-D4": 10.89, "B2GP-PLYP-D3(BJ)": 10.39}], "agreement": {"margin": 0.05, "all methods": {"on_each_member's_sign": {"agree": 5, "disagree": 0}, "on_each_pair's_order": {"agree": 6, "disagree": 1, "too_close_to_tell": 3}}, "PBE0-D3(BJ) against ωB97M-V": {"on_each_member's_sign": {"agree": 5, "disagree": 0}, "on_each_pair's_order": {"agree": 10, "disagree": 0}, "mean_difference": -0.062, "mean_absolute_difference_as_percent_of_the_mean_size": 0.7, "mean_absolute_difference_in_changes_between_members_as_percent_of_their_mean_size": 6.4}, "r²SCAN-D4 against ωB97M-V": {"on_each_member's_sign": {"agree": 5, "disagree": 0}, "on_each_pair's_order": {"agree": 9, "disagree": 1}, "mean_difference": 0.558, "mean_absolute_difference_as_percent_of_the_mean_size": 6.1, "mean_absolute_difference_in_changes_between_members_as_percent_of_their_mean_size": 15.6}, "B2GP-PLYP-D3(BJ) against ωB97M-V": {"on_each_member's_sign": {"agree": 5, "disagree": 0}, "on_each_pair's_order": {"agree": 6, "disagree": 1, "too_close_to_tell": 3}, "mean_difference": 0.35, "mean_absolute_difference_as_percent_of_the_mean_size": 3.8, "mean_absolute_difference_in_changes_between_members_as_percent_of_their_mean_size": 47.4}}}, {"quantity": "the threshold at 0 K of dissociative attachment, with the electron on what remains, in eV", "methods_and_checks": ["A threshold is the least energy that an electron has to bring for the parts at rest, with no barrier or resonance calculated, and a negative one means that the step gives out energy. Single points in PySCF, in a triple-zeta basis with diffuse functions (quadruple zeta for CCSD(T)), on ωB97X-D3(BJ) structures, with a shared spin–orbit shift and, unless the value is vertical, zero-point energy. A member may never have been made. Each ion has the lowest form that any start reached. Other isomers weren't searched for, and may lie lower. Thresholds of attachment aren't checked against measurements."], "members": [{"member": "e⁻ + FeCpH(CO) → FeCp(CO)⁻ + H (X = H)", "note": "In ωB97M-V, FeCp(CO)⁻ is a mixture of spins (⟨S²⟩ is 2.39, against 2.00 for a pure triplet), and no energy is corrected for that.", "ωB97M-V": 1.74, "PBE0-D3(BJ)": 1.53, "r²SCAN-D4": 1.53, "B2GP-PLYP-D3(BJ)": 1.71, "CCSD(T)": 1.61}, {"member": "e⁻ + FeCpMe(CO) → FeCp(CO)⁻ + CH3 (X = Me)", "note": "In ωB97M-V, FeCp(CO)⁻ is a mixture of spins (⟨S²⟩ is 2.39, against 2.00 for a pure triplet), and no energy is corrected for that.", "ωB97M-V": 1.34, "PBE0-D3(BJ)": 1.16, "r²SCAN-D4": 1.01, "B2GP-PLYP-D3(BJ)": 1.3}, {"member": "e⁻ + FeCpEt(CO) → FeCp(CO)⁻ + C2H5 (X = Et)", "note": "FeCpEt(CO) has 1 further Fe–C contact at a bonding distance (2.14 Å) and 1 further Fe–H contact at a bonding distance (1.66 Å). The methods disagree on the spin of FeCpEt(CO): the triplet is lower in PBE0-D3(BJ), by up to 0.03 eV. The relaxed FeCpEt(CO) is taken as the singlet in every method. In ωB97M-V, FeCp(CO)⁻ is a mixture of spins (⟨S²⟩ is 2.39, against 2.00 for a pure triplet), and no energy is corrected for that.", "ωB97M-V": 1.15, "PBE0-D3(BJ)": 0.88, "r²SCAN-D4": 1.07, "B2GP-PLYP-D3(BJ)": 1.67}, {"member": "e⁻ + FeCp(SiH3)(CO) → FeCp(CO)⁻ + SiH3 (X = SiH3, silyl)", "note": "In the reference determinant of B2GP-PLYP-D3(BJ), FeCp(SiH3)(CO) is a mixture of spins (⟨S²⟩ is 2.20, against 2.00 for a pure triplet), which makes B2GP-PLYP-D3(BJ) less sure. In ωB97M-V, FeCp(CO)⁻ is a mixture of spins (⟨S²⟩ is 2.39, against 2.00 for a pure triplet), and no energy is corrected for that.", "ωB97M-V": 1.48, "PBE0-D3(BJ)": 1.33, "r²SCAN-D4": 1.25, "B2GP-PLYP-D3(BJ)": 1.7}, {"member": "e⁻ + FeCpCl(CO) → FeCp(CO)⁻ + Cl (X = Cl)", "note": "The quintet of FeCpCl(CO) lies too close to its triplet to be sure of its spin. In ωB97M-V, FeCp(CO)⁻ is a mixture of spins (⟨S²⟩ is 2.39, against 2.00 for a pure triplet), and no energy is corrected for that.", "ωB97M-V": 2.9, "PBE0-D3(BJ)": 2.69, "r²SCAN-D4": 2.62, "B2GP-PLYP-D3(BJ)": 2.63}], "agreement": {"margin": 0.05, "all methods": {"on_each_member's_sign": {"agree": 5, "disagree": 0}, "on_each_pair's_order": {"agree": 6, "disagree": 1, "too_close_to_tell": 3}}, "PBE0-D3(BJ) against ωB97M-V": {"on_each_member's_sign": {"agree": 5, "disagree": 0}, "on_each_pair's_order": {"agree": 10, "disagree": 0}, "mean_difference": -0.204, "mean_absolute_difference_as_percent_of_the_mean_size": 11.8, "mean_absolute_difference_in_changes_between_members_as_percent_of_their_mean_size": 6.9}, "r²SCAN-D4 against ωB97M-V": {"on_each_member's_sign": {"agree": 5, "disagree": 0}, "on_each_pair's_order": {"agree": 9, "disagree": 1}, "mean_difference": -0.226, "mean_absolute_difference_as_percent_of_the_mean_size": 13.1, "mean_absolute_difference_in_changes_between_members_as_percent_of_their_mean_size": 14.6}, "B2GP-PLYP-D3(BJ) against ωB97M-V": {"on_each_member's_sign": {"agree": 5, "disagree": 0}, "on_each_pair's_order": {"agree": 6, "disagree": 1, "too_close_to_tell": 3}, "mean_difference": 0.08, "mean_absolute_difference_as_percent_of_the_mean_size": 12.5, "mean_absolute_difference_in_changes_between_members_as_percent_of_their_mean_size": 47.2}}}]}